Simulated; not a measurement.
{"formula": "Sc4Cu3Al", "space_group": "P4/mmm", "property": "plasma frequency and Fermi velocity", "method": {"name": "r²SCAN", "program": "The DFT code and BoltzTraP2 26.3.1", "known_error": "In our tests on 28 metals, its plasma frequencies missed the measured ones by 13% in the median and were mostly too high, most of all in the magnets Fe and FeSn, at 1.7 and 2.6 times the measured."}, "notes": ["BoltzTraP2 interpolated the bands from 2250 irreducible k-points. The sums over the Fermi surface are at 300 K, without spin–orbit coupling. The plasma frequency is Drude's, unscreened. All electrons are taken to have one mean free path λ, which isn't calculated. Correlations that make electrons heavier are left out."], "values": {"plasma_frequency_eV": 4.02, "rms_fermi_velocity_1e5_m_per_s": 4.36, "resistivity_times_mean_free_path_1e-16_ohm_m2": 13.9, "lowest_plasma_frequency_eV": 3.59, "highest_plasma_frequency_eV": 4.22, "resistivity_times_mean_free_path_along_best_axis_1e-16_ohm_m2": 13.0, "resistivity_times_mean_free_path_along_worst_axis_1e-16_ohm_m2": 16.1}, "structure": {"cell": {"a": 4.62, "c": 6.627}, "sites": [["Sc", "4i", 0, 0.5, 0.2397], ["Cu", "1a", 0, 0, 0], ["Cu", "1b", 0, 0, 0.5], ["Cu", "1c", 0.5, 0.5, 0], ["Al", "1d", 0.5, 0.5, 0.5]], "relaxed_in": "r²SCAN", "starting_structure": "a calculated one from the Alexandria database"}, "ground_state": {"method": "r²SCAN", "program": "dft", "energy_above_hull_meV_per_atom": 23, "magnetic_order": "none"}, "notes_on_the_results": {"notes": ["The plasma frequency is 4.22 eV in the ab plane and 3.59 along c, with a root mean square of 4.02. On their own k-mesh, these sums have 0.58 states per eV and atom at the Fermi level.", "The resistivity times λ is 13.0 × 10⁻¹⁶ Ω m² in the ab plane and 16.1 along c, with a harmonic mean of 13.9."]}, "run_times": {"this_property": ["r²SCAN single point with band energies, 2 runs (8 atoms, 288 k-points): 15 s (bands at 144 k-points) and 16 s (bands at 60 k-points) on 4 vCPUs (AMD EPYC).", "r²SCAN single point with band energies, 8 runs (8 atoms, 288 k-points): from 8 s (bands at 356 k-points) to 17 s (bands at 1,125 k-points) on 16 vCPUs (AMD EPYC), summing to 97 s.", "BoltzTraP2, band interpolation and Boltzmann transport, 5 runs (8 atoms, 8 bands): from 4 s (60 irreducible k-points) to 60 s (2,250 irreducible k-points) on 4 vCPUs (AMD EPYC), summing to 87 s.", "Together these used 34 vCPU-minutes."]}}